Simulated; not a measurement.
{"fragment": "MoO(C6H6)", "formula": "MoC6H6O", "abbreviations": {"C6H6": "benzene, C6H6"}, "face": "Mo(111)", "about": "Part of a network of reactions for the thermal atomic layer deposition of Mo on itself. The slab was cut from the crystal at rev-vdW-DF2's lattice (a = 3.149 Å), and is 9.7 Å thick, with its lowest 50% of atoms held. In rev-vdW-DF2 its surface energy is 8% above that of the lowest face that was tried, (110). In rev-vdW-DF2's tests of this slab with Cl, CO and an adatom, a finer k-mesh than the energies' moved an energy of adsorption by up to 0.03 eV (1.5%), a wider cell (where the site was the same) by 0.010 eV (0.6%), and more held layers by 0.06 eV (3.7%), where the percentages are of those energies' mean size.", "method": "Plane-wave PAW DFT. rev-vdW-DF2 made the structures and vibrations, from starts that learned potentials proposed, and r²SCAN+rVV10, optB88-vdW and RPBE are single points on those structures. optB88-vdW is close kin to rev-vdW-DF2, so their agreement shows little, and RPBE has no dispersion, so it binds large fragments too weakly. A star marks what is adsorbed. Each fragment is alone in its cell on a clean face, where a film that grows is crowded and rough. Energies are electronic, with no zero-point energy unless they say so. The slab is Mo84, with its lowest 42 atoms held, in a cell of 1.20 nm² by 27.5 Å, with a dipole correction. Its k-mesh is 2×2 shifted for structures and 3×3 shifted for energies, which are extrapolated from a Gaussian smearing of 0.2 eV. Each energy had a search for lower electronic states. rev-vdW-DF2's also tested for a magnet, and the other methods have spin only where it found one. Free molecules and solids were relaxed in rev-vdW-DF2 too, in cells and meshes of their own, and each method has one cutoff for them and the slab. Atoms count as bonded within 1.22 times the sum of their covalent radii plus 0.1 Å, and hollows of different stacking aren't told apart. Wavenumbers are with the slab held still, so by the reduced mass the stretch of a bond to one of its atoms is too low, by up to about half where that atom is much the lighter.", "search": "The learned potential PET-MAD relaxed 112 starts, which were made by docking it at random sites. It then tried 96 changes to the lowest. Another learned potential relaxed 144 more starts. DFT relaxed 5 of the proposed structures.", "known_errors": ["Against 9 binding energies of H, O and small molecules on Ru, Rh and Ir, derived from measurements, the mean absolute error was 0.33 eV (29% of the mean size) in rev-vdW-DF2, 0.49 (43%) in r²SCAN+rVV10, 0.33 (29%) in optB88-vdW and 0.29 (25%) in RPBE. In rev-vdW-DF2, all of them were too strong. RPBE's error is mostly that of NH₃ and two alkanes, which it binds too weakly or not at all. In rev-vdW-DF2, 7 differences between them of over 0.2 eV (0.61 on average) were 25% off, and 100% had the right sign. So rev-vdW-DF2 missed our pass mark (0.2 eV and 25%, with differences under 50% off and 85% right in sign). Trends between faces are barely tested. No measured case had a halogen, a precursor or a large ligand, or was on Mo or a compound.", "In all 26 whole reactions that were checked against tabulated enthalpies (of metal halides, carbonyls and RuO₄), all four methods put the way from the gaseous precursor to the film too far uphill, by a mean 1.6 to 1.9 eV a molecule (47% to 57% of the mean size). Their spread doesn't show this error, and how it's shared among the steps is unknown.", "A random 75 early fragments were searched again, about three times as hard and from another seed. In rev-vdW-DF2 that found a state over 0.1 eV lower (3% of a mean formation energy) in 6 of them, by at most 0.8 eV. The larger ones among them had had about 50 to 65 starts on PET-MAD, where later ones have 112."], "first_starts_that_became_something_else_on_PET-MAD": {"MoO(cyclo[CCHCHCHCHCH])* + H*": 3, "Mo(cyclo[CHCHCHCHCHCHO])*": 2, "MoO(cyclo[CCCHCHCHCH])* + 2 H*": 1, "MoHO(cyclo[CCHCHCHCHCH])*": 1, "others": 2}, "formation_energy_eV": {"reaction": "Mo(solid) + 6 CH4(g) + H2O(g) → MoO(C6H6)* + 10 H2(g)", "rev-vdW-DF2": 2.81, "r²SCAN+rVV10": 3.39, "optB88-vdW": 2.85, "RPBE": 5.23, "range": "2.42 eV, 68% of their mean size (0.58 eV without RPBE)", "signs": "agree"}, "in_rev-vdW-DF2": {"bonded": "Mo to 7 Mo; C to 2 Mo (×3); C to 1 Mo (×2); H to 1 Mo; O to 1 Mo", "bonds_to_the_slab_Å": {"Mo1–Mo(s)": [2.6, 2.61, 2.73, 2.74, 3.04, 3.04, 3.17], "C2–Mo(s)": [2.4, 2.59], "C4–Mo(s)": [2.49], "C8–Mo(s)": [2.5], "C10–Mo(s)": [2.39, 2.61], "C12–Mo(s)": [2.22, 2.42], "H13–Mo(s)": [2.08], "O14–Mo(s)": [1.89]}, "own_bonds_Å": {"Mo1–C4": 2.47, "C2–C4": 1.46, "Mo1–C6": 2.19, "C4–C6": 1.44, "Mo1–C8": 2.48, "C6–C8": 1.44, "C8–C10": 1.46, "C2–C12": 1.46, "C10–C12": 1.46, "Mo1–O14": 1.98}, "bader_charge_e": -1.3, "bader_charges_e": {"Mo1": 0.71, "C2": -0.2, "C4": -0.21, "C6": -0.16, "C8": -0.2, "C10": -0.2, "C12": -0.28, "O14": -0.99}, "work_function_eV": {"clean": 4.27, "with_it": 4.03}, "d_band_centre_of_the_bonded_atoms_when_clean_eV": -0.16, "largest_move_of_a_slab_atom_Å": 0.22, "wavenumbers_cm-1": "108 140 149 151 168 183 190 237 266 327 339 381 512 536 555 612 635 720 727 746 805 822 846 873 904 958 1012 1047 1103 1116 1246 1281 1317 1358 1367 1379 2539 3023 3026 3037 3040 3099", "poses_and_their_eV_above_it_on_the_structures_mesh": [["Mo to 7 Mo; C to 2 Mo (×3); C to 1 Mo (×2); H to 1 Mo; O to 1 Mo", 0.0], ["Mo to 7 Mo; C to 2 Mo (×2); C to 1 Mo (×3); H to 1 Mo; O to 2 Mo", 0.16], ["Mo to 7 Mo; C to 1 Mo (×3); C to 2 Mo (×2); H to 1 Mo; O to 2 Mo", 0.16], ["Mo to 7 Mo; C to 2 Mo (×2); C to 1 Mo (×2); O to 1 Mo", 0.18]], "structure_Å": "Mo1 0.00 0.00 1.02; C2 -3.06 -0.68 1.76; H3 -3.84 -1.44 1.83; C4 -1.80 -0.92 2.45; H5 -1.65 -1.89 2.94; C6 -1.02 0.19 2.94; H7 -0.31 0.05 3.74; C8 -1.33 1.52 2.46; H9 -0.82 2.36 2.95; C10 -2.59 1.77 1.78; H11 -3.02 2.78 1.86; C12 -3.54 0.69 1.56; H13 -4.58 0.89 1.96; O14 1.71 -0.32 1.96; Mo(s) -0.09 0.01 -1.59; Mo(s) -2.73 0.53 -0.51; Mo(s) 0.71 -2.40 -0.70; Mo(s) 1.55 1.97 -0.71; Mo(s) -0.95 2.41 0.16; Mo(s) 2.43 -0.45 0.21; Mo(s) -1.78 -1.90 0.16; Mo(s) -5.39 1.06 0.05"}, "run_times": ["a search for a fragment's poses with the learned potential PET-MAD (98 atoms): 814 s on 16 vCPUs (AMD EPYC).", "relaxations with a learned potential, and not DFT (98 atoms): 28 s on one shared H100.", "rev-vdW-DF2 relaxation of a slab, 6 runs (84 to 98 atoms): 71 to 840 s each on 16 vCPUs (AMD EPYC, Intel Xeon).", "rev-vdW-DF2 single point on a slab, with a search for lower electronic states, 3 runs (84 to 98 atoms): 73 to 1,050 s each on 16 vCPUs (AMD EPYC, Intel Xeon).", "r²SCAN+rVV10 single point on a slab, with a search for lower electronic states, 2 runs (84 to 98 atoms): 220 to 339 s each on 16 vCPUs (AMD EPYC).", "optB88-vdW single point on a slab, with a search for lower electronic states, 2 runs (84 to 98 atoms): 70 to 220 s each on 16 vCPUs (AMD EPYC, Intel Xeon).", "RPBE single point on a slab, with a search for lower electronic states, 2 runs (84 to 98 atoms): 80 to 81 s each on 16 vCPUs (AMD EPYC).", "rev-vdW-DF2 force constants of an adsorbate by finite differences in the DFT code, 3 runs (98 atoms): 510 to 4,121 s each on 16 vCPUs (AMD EPYC, Intel Xeon)."]}